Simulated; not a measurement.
{"subject": "Si₃Ge with Mg on 6.25% of the Ge sites (7.5×10²⁰ cm⁻³)", "series": ["Dopants on 6.25% of the Ge sites of Si₃Ge (7.5×10²⁰ cm⁻³)", "Mg on Ge in Si₃Ge"], "host": {"name": "Si₃Ge", "space_group": "P-4m2", "conventional_vectors_ang": {"a": [0.0, -3.886, 0.0], "b": [3.886, 0.0, 0.0], "c": [0.0, 0.0, 5.493]}, "about": "Its lattice was relaxed beforehand in our DFT code, with r²SCAN. It's an ordered model of an alloy whose real crystals are usually disordered.", "conduction_edge_at": "M", "valence_edge_at": "Γ"}, "cell": {"about": "One neutral dopant in a periodic cell with the undoped lattice, so the dopants form an ordered array, all of them substitutional, with no pairs, clusters or compensating defects. It doesn't show whether so much can be dissolved, or how much of it would be active in a real sample. In particular, one neutral dopant can't form a negative DX centre by taking another's electron.", "formula": "Ge15Si48Mg", "nearest_dopants_apart_ang": 11.0, "vectors_ang": [[0.0, 0.0, -10.985], [7.771, 7.771, 5.493], [7.771, -7.771, -5.493]]}, "structure": {"method": "r²SCAN in VASP 6.6.1 (our patched build), on a k-mesh of 3×3×3, through Γ, with our own optimiser. PBEsol first relaxed 6 starts with no symmetry in a cell of 64 atoms: the dopant on its site, with its neighbours moved out or in, with a bond broken in either of two ways, and shaken. r²SCAN then relaxed the lowest few there, each with the symmetry that it nearly had, and the best once more with no symmetry and a bond stretched. A form with less symmetry is taken only if it's lower by about 0.03 eV. In r²SCAN, a dopant whose valence differs from the replaced atom's began with a moment, and unless one is given lost it, or was lower without it. A hybrid's own relaxation, which wasn't run, might trap a carrier that this leaves free.", "site": "Ge site, beside 4 Si", "point_group": "-42m", "keeps_the_site's_symmetry": true, "dopant's_move_ang": 0.0, "bonds_ang": ["Si 2.548", "Si 2.548", "Si 2.548", "Si 2.548"], "the_replaced_atom's_bonds_ang": ["Si 2.396", "Si 2.396", "Si 2.396", "Si 2.396"], "atoms_near_the_dopant_ang": ["Mg 0.000 0.000 0.000", "Si 0.000 2.043 1.522", "Si 2.044 0.000 -1.522", "Si -2.043 0.000 -1.522", "Si 0.000 -2.043 1.522", "Ge 3.881 0.000 -0.002", "Ge -3.881 0.000 -0.002", "Ge 0.000 3.881 0.002", "Ge 0.000 -3.881 0.002", "Si 1.951 1.963 2.790", "Si -1.951 1.963 2.790", "Si -1.963 -1.951 -2.791", "Si 1.963 -1.951 -2.791", "Si 1.963 1.951 -2.790", "Si -1.963 1.951 -2.790", "Si -1.951 -1.963 2.790", "Si 1.951 -1.963 2.790"]}, "lattice_strain": {"method": "r²SCAN in VASP 6.6.1 (our patched build): the doped cell's stress, less the undoped cell's and corrected for the plane waves' cutoff and the forces left on its atoms, over the host's stiffness. This is the strain that would free the cell, to first order, averaged over the dopant's orientations. It includes the free carriers' own effect. The bands below are at the undoped lattice, and the gap's further change is the undoped host's under this strain, in r²SCAN.", "known_error": "Against measured lattices, for 17 dopants in Si, Ge, diamond, GaAs, GaSb and two oxides, the median error in the strain over the dopants' density was 0.25 Å³, or 9%, with every sign right, which passed our check. In those oxides, Nb's in SrTiO₃ was 1% too large, and Sn's in In₂O₃ 37% too small. It has no layered host.", "mean_linear_strain_percent": 0.235, "by_axis_percent": {"across c": 0.032, "along c": 0.641}, "linear_strain_over_the_dopants'_density_ang3": 3.12, "gap's_further_change_eV": -0.019}, "bands": {"method": "Each method is a self-consistent run in VASP 6.6.1 (our patched build) on the structure above, with a Gaussian smearing of 0.08 eV and no spin–orbit coupling. Our own script unfolds its orbitals by projecting them on the host's Bloch states. A doped cell's band edge is where most of the weight of the host's edge state has gone, so the dopant's own states may lie in the gap beyond it. Where the dopant splits degenerate states, an edge or valley is the mean of those that fold onto one k-point of the cell. Changes are from the same cell with no dopant, and an edge's own shift is against the mean potential at the cores of the host's atoms beyond the dopant's neighbours. A share on an atom is that of the weight within all the atoms' spheres. Carriers count as free where over half of their orbital (or 35%, if that gives a whole number of them) lies on the host's few states nearest the edge, or nearly all on its nearest dozen, and the edge itself holds some. Two filled orbitals that share one such state evenly count as one. The plane waves reach 330 eV, with the PAW files Ge_GW, Mg_GW and Si_GW. Levels are from the doped cell's valence edge, and their ranges are over the k-points that were run. The dopant's own are the states with over a quarter of their weight on it, within the energies that were looked at. For these levels, an edge that isn't well defined is taken as the undoped cell's, aligned by the potential at the cores, or, in a cell with no free carriers or partly filled band, as its lowest empty level, if that is higher.", "known_error": "Which of a dopant's carriers are bound, and its own levels, weren't checked against measurements, and one dopant in a cell can't be a mixture of charge states. Mo on 6.25% of In₂O₃'s In sites has no free electrons here in HSE06, though measured Mo-doped films have 2 to 5×10²⁰ cm⁻³. In our tests on F in ZnO and Al in Si, a cutoff of 620 eV with finer grids moved the meta-GGAs' change of gap, Fermi level and mass by at most 1%. For Al in 54 atoms of Si, a finer k-mesh moved HSE06's by 3%, 1% and under 1%. The array's shape matters. For 147 dopants in two shapes of cell, scaled to one concentration, r²SCAN's change of gap differed by a median of 0.012 eV (28% of it), and for one in ten by over 0.04 eV, or more than its own size.", "HSE06, a screened hybrid": {"k_mesh": "2×2×2, shifted off Γ", "spin": "It was started with a moment, and the array's moments are all parallel. An edge's level is the two spins' mean.", "outcome": "The dopant mixes so strongly with the host's valence band that its holes are neither clearly free nor clearly bound, so they are given no number, Fermi level or mass.", "moment_bohr_magnetons": {"in_the_dopant's_sphere": 0.03, "in_its_neighbours'": 0.22}, "undoped_gap_eV": 0.908, "conduction_edge": {"shift_eV": 0.101, "weight_kept_percent": 90, "on_the_dopant_percent": 1.2, "minority_spin_over_majority_eV": 0.012}, "valence_edge": {"note": "It isn't well defined, since the dopant spreads its weight over levels that lie well apart.", "split_in_the_minority_spin_between": [{"shift_eV": -0.471, "weight_percent": 37}, {"shift_eV": 0.497, "weight_percent": 60}]}, "next_valleys": [{"band": "conduction", "at": "0.33 of the way from Γ to Z", "from_the_edge_when_undoped_eV": 0.179, "change_eV": -0.035}], "impurity_bands_in_the_gap": [{"spin": "majority", "range_at_its_few_k_points_eV": [-0.06, 0.27], "on_the_dopant_percent": 4, "on_its_neighbours_percent": 25, "can_hold_electrons": 1}, {"spin": "minority", "range_at_its_few_k_points_eV": [0.05, 0.51], "on_the_dopant_percent": 5, "on_its_neighbours_percent": 33, "can_hold_electrons": 1}, {"spin": "minority", "range_at_its_few_k_points_eV": [0.23, 0.52], "on_the_dopant_percent": 5, "on_its_neighbours_percent": 31, "can_hold_electrons": 1}], "energies_looked_at_eV": [-0.9, 2.9], "notes": ["Its k-mesh is too coarse to give a wide band's mean level or filling, and may part one such band into several entries."]}, "r²SCAN, a meta-GGA": {"k_mesh": "6×6×6, shifted off Γ", "spin": "It was started with a moment, and lost it.", "outcome": "The dopant mixes so strongly with the host's valence band that its holes are neither clearly free nor clearly bound, so they are given no number, Fermi level or mass.", "undoped_gap_eV": 0.553, "conduction_edge": {"shift_eV": 0.109, "weight_kept_percent": 90, "on_the_dopant_percent": 1.1}, "valence_edge": {"note": "It isn't well defined, since the dopant spreads its weight over levels that lie well apart.", "split_between": [{"shift_eV": -0.577, "weight_percent": 24}, {"shift_eV": 0.283, "weight_percent": 74}]}, "next_valleys": [{"band": "conduction", "at": "0.33 of the way from Γ to Z", "from_the_edge_when_undoped_eV": 0.189, "change_eV": -0.04}], "impurity_bands_in_the_gap": [{"mean_eV": 0.09, "range_eV": [-0.14, 0.28], "filled_percent": 26, "on_the_dopant_percent": 4, "on_its_neighbours_percent": 28, "can_hold_electrons": 2}], "energies_looked_at_eV": [-1.1, 2.4], "notes": ["It may also have a state with a moment, as another method does. Their energies weren't compared."]}, "TASK, a meta-GGA made for band gaps": {"k_mesh": "6×6×6, shifted off Γ", "spin": "It was started with a moment, and lost it.", "outcome": "The dopant mixes so strongly with the host's valence band that its holes are neither clearly free nor clearly bound, so they are given no number, Fermi level or mass.", "undoped_gap_eV": 0.757, "conduction_edge": {"shift_eV": 0.122, "weight_kept_percent": 89, "on_the_dopant_percent": 0.9}, "valence_edge": {"note": "It isn't well defined, since the dopant spreads its weight over levels that lie well apart.", "split_between": [{"shift_eV": -0.654, "weight_percent": 23}, {"shift_eV": 0.307, "weight_percent": 75}]}, "next_valleys": [{"band": "conduction", "at": "0.33 of the way from Γ to Z", "from_the_edge_when_undoped_eV": 0.254, "change_eV": -0.052}], "impurity_bands_in_the_gap": [{"mean_eV": 0.09, "range_eV": [-0.18, 0.3], "filled_percent": 26, "on_the_dopant_percent": 4, "on_its_neighbours_percent": 28, "can_hold_electrons": 2}], "energies_looked_at_eV": [-1.0, 2.8], "notes": ["It may also have a state with a moment, as another method does. Their energies weren't compared."]}, "LAK, a meta-GGA made for gaps and bonding": {"k_mesh": "6×6×6, shifted off Γ", "spin": "It was started with a moment, and the array's moments are all parallel. An edge's level is the two spins' mean.", "outcome": "The dopant mixes so strongly with the host's valence band that its holes are neither clearly free nor clearly bound, so they are given no number, Fermi level or mass.", "moment_bohr_magnetons": {"cell": 1.42, "in_the_dopant's_sphere": 0.04, "in_its_neighbours'": 0.3}, "undoped_gap_eV": 0.929, "conduction_edge": {"shift_eV": 0.101, "weight_kept_percent": 90, "on_the_dopant_percent": 1.0, "minority_spin_over_majority_eV": 0.026}, "valence_edge": {"note": "It isn't well defined, since the dopant spreads its weight over levels that lie well apart.", "split_in_the_minority_spin_between": [{"shift_eV": -0.466, "weight_percent": 36}, {"shift_eV": 0.415, "weight_percent": 62}]}, "next_valleys": [{"band": "conduction", "at": "0.33 of the way from Γ to Z", "from_the_edge_when_undoped_eV": 0.156, "change_eV": -0.039}], "impurity_bands_in_the_gap": [{"spin": "minority", "mean_eV": 0.2, "range_eV": [0.0, 0.45], "filled_percent": 18, "on_the_dopant_percent": 5, "on_its_neighbours_percent": 34, "can_hold_electrons": 2}], "energies_looked_at_eV": [-1.1, 2.7]}}, "run_times": ["PBEsol relaxation of a doped cell in VASP, 6 runs (64 atoms): 260 to 541 s each on 8 vCPUs (AMD EPYC, Intel Xeon).", "r²SCAN relaxation of a doped cell in VASP, 2 runs (64 atoms): 628 to 860 s each on 16 vCPUs (AMD EPYC, Intel Xeon).", "r²SCAN relaxation of a doped cell in VASP (64 atoms): 2,138 s on 32 vCPUs (Intel Xeon).", "r²SCAN bands of the doped cell in VASP, 2 runs (64 atoms): 1,292 to 1,656 s each on 32 vCPUs (AMD EPYC).", "r²SCAN stress of the doped cell in VASP (64 atoms): 3,568 s on 32 vCPUs (AMD EPYC).", "r²SCAN stress of the undoped cell in VASP (64 atoms): 1,461 s on 32 vCPUs (AMD EPYC).", "r²SCAN bands of the undoped cell in VASP (64 atoms): 667 s on 32 vCPUs (AMD EPYC).", "r²SCAN bands of the undoped cell with carriers in a uniform background in VASP (64 atoms): 418 s on 32 vCPUs (AMD EPYC).", "TASK bands of the doped cell in VASP (64 atoms): 899 s on 32 vCPUs (Intel Xeon).", "TASK bands of the undoped cell in VASP (64 atoms): 649 s on 32 vCPUs (AMD EPYC).", "TASK bands of the undoped cell with carriers in a uniform background in VASP (64 atoms): 862 s on 32 vCPUs (AMD EPYC).", "LAK bands of the doped cell in VASP (64 atoms): 1,416 s on 32 vCPUs (AMD EPYC).", "LAK bands of the undoped cell in VASP (64 atoms): 655 s on 32 vCPUs (AMD EPYC).", "LAK bands of the undoped cell with carriers in a uniform background in VASP (64 atoms): 517 s on 32 vCPUs (Intel Xeon).", "HSE06 bands of the doped cell in VASP (64 atoms): 4,086 s on 32 vCPUs (AMD EPYC).", "HSE06 bands of the undoped cell in VASP (64 atoms): 1,957 s on 32 vCPUs (AMD EPYC).", "HSE06 bands of the undoped cell with carriers in a uniform background in VASP (64 atoms): 1,984 s on 32 vCPUs (AMD EPYC)."]}